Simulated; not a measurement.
{"formula": "BaAg3In2", "space_group": "P6/mmm", "property": "orbital make-up of the electronic states", "method": {"name": "r²SCAN, with Löwdin's projections of the states", "program": "our DFT code", "known_error": "In our tests on 61 crystals, our DFT code and VASP agreed within 0.05 eV on a centre and 1 point on a share nine times in ten, but another choice of orbitals often changes a share by 10 to 60% of itself, and typically moves a centre by 0.1 eV, or by 0.3 for an early metal's d and 0.7 for a metal's p."}, "notes": ["Our DFT code projects the states on free atoms' orbitals, made orthogonal by Löwdin's method, and our own script averages over energy, so counts and shares are approximate.", "A shell's centre is the mean energy of the middle 80% of its filled states, over all its element's atoms, and its marks are the means around their 10% and 90% points. Its count includes its share of the bonds, so a formally empty shell has one too.", "Energies are from the Fermi level, and states are counted down to −12 eV, or −17 for Ba 5p, In 5s and In 5p. A shell may have gaps between its marks, so its centre is a mean and needn't be a level. Weight in a distant band can pull a mark far out, and the centre too.", "Densities of states are of both spins, and are converged to about 5%, except beside narrow peaks and in dips. Those at the Fermi level are averaged over about 0.1 eV, so beside a steep edge they take in its tail.", "The rest of the states lies in shells that aren't named, such as most elements' outer s, or in no orbital, as between the atoms. Most metals' empty p shells aren't projected on, so their neighbours' counts and shares take in part of that weight.", "The empty d shell of Ba is projected on for the shares, and not for the counts.", "The d shell of Ba is wide enough to take in part of the neighbours' states, so its weight at the Fermi level can be too high.", "These states are calculated without spin–orbit coupling, which would split Ba 5p and In 5p."], "values": {"filled_shells": {"Ba 5p": {"electrons_per_atom": 6.0, "centre_eV": -14.16, "lower_mark_eV": -14.3, "upper_mark_eV": -13.8}, "Ag 4d": {"electrons_per_atom": 9.8, "centre_eV": -5.02, "lower_mark_eV": -5.8, "upper_mark_eV": -4.3}, "In 5s": {"electrons_per_atom": 1.5, "centre_eV": -5.65, "lower_mark_eV": -7.8, "upper_mark_eV": -1.2}, "In 5p": {"electrons_per_atom": 2.5, "centre_eV": -2.83, "lower_mark_eV": -6.5, "upper_mark_eV": -0.6}}, "states_at_the_fermi_level_per_eV_per_atom": 0.57, "mean_states_per_eV_per_atom_in_ranges_from_the_fermi_level": {"−1.5 to 0 eV": 0.34, "−0.3 to 0 eV": 0.55, "0 to 0.3 eV": 0.54, "0 to 1.5 eV": 0.46}, "shares_at_the_fermi_level_percent": {"Ba 5d": 34, "In 5p": 31, "In 5s": 6, "Ag 4d": 5, "the rest": 25}, "states_at_the_fermi_level_per_eV_per_atom_of_its_element": {"Ba 5d": 1.18, "Ag 4d": 0.052, "In 5s": 0.098, "In 5p": 0.53}}, "structure": {"cell": {"a": 6.107, "c": 4.607}, "sites": [["Ba", "1a", 0, 0, 0], ["Ag", "3g", 0.5, 0, 0.5], ["In", "2c", "1/3", "2/3", 0]], "relaxed_in": "r²SCAN", "starting_structure": "a calculated one from the Alexandria database"}, "ground_state": {"method": "r²SCAN", "program": "our DFT code", "energy_above_hull_meV_per_atom": 80, "magnetic_order": "none"}, "notes_on_the_results": {"notes": ["Within 1.5 eV of the Fermi level the density of states, per eV and atom and averaged over about 0.1 eV, is highest (0.60) at −0.15 eV. Within 1.5 eV of the Fermi level it is lowest (0.23) at −0.65 eV.", "The remaining notes are on the crystal's structure and ground state.", "Another structure of this formula, one from Alexandria in space group Cmcm, lies 29 meV per atom below the crystal."]}, "run_times": {"this_property": ["Our DFT code, r²SCAN single point with density of states, 2 runs (6 atoms, 392 k-points, 2,366-point k-mesh for the density of states): 54 to 62 s each on 4 vCPUs (Intel Xeon).", "Of these, the runs added for the analysis of the shells (methods run: r²SCAN) used 3.6 vCPU-minutes.", "Of these, the runs added for the analysis of the Fermi level (methods run: r²SCAN) used 4.1 vCPU-minutes.", "A calculation may also rest on runs that weren't added for it."]}}